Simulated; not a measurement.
{"formula": "Cu2WS4", "space_group": "I-42m", "property": "point defect", "of": {"defect": "Co on Cu's site"}, "method": {"name": "HSE06 supercell at one k-point, with the atoms held where r²SCAN+rVV10 left them after a search in PBEsol, and corrected for its size", "program": "VASP 6.6.1, with our DFT code for the band gap and the permittivities, and pydefect 0.10.1 for the correction", "known_error": "Twelve levels of V to Ni in five semiconductors, none an oxide or halide, lay 0.2 eV too near the valence band on average and up to 0.75."}, "notes": ["Charges from +4 to −2 were calculated, in a supercell of 56 atoms whose images lie 10.8 Å apart. There, at one mean-value k-point, away from Γ, VASP relaxed 35 defect structures with PBEsol, and then, with r²SCAN+rVV10, the best at each charge that the defect held. A relaxation stops, often at its first step in the second functional, once it is predicted to gain under 4 meV more in the first or 8 meV in the second, and that gain is counted. One that runs out of steps may have up to 50 meV left. The size correction (after Kumagai and Oba) uses a static permittivity of 5.0 to 7.5 by axis.", "Where Co has a partly filled d or f shell, its levels are less sure, since its structures and spins come from semilocal functionals, and a hybrid too can misplace such a shell.", "Only the nearest neighbours are listed, so longer bonds may be left out.", "The remaining notes are on the crystal's structure and ground state.", "r²SCAN+rVV10 puts Cu's and Ag's filled d levels too high, so such a compound's gap is typically 0.6 to 1.1 eV too narrow, and can close."], "structure": {"cell": {"a": 5.393, "c": 10.119}, "sites": [["Cu", "4c", 0, 0.5, 0], ["W", "2a", 0, 0, 0], ["S", "8i", 0.239, 0.239, 0.1274]], "relaxed_in": "r²SCAN+rVV10", "starting_structure": "a measured one from the Crystallography Open Database"}, "values": {"host_band_gap_eV": 2.33, "stable_charges": [1, 0], "transition_levels": [{"charges": "+1/0", "above_valence_band_eV": 0.26, "below_conduction_band_eV": 2.07}]}, "ground_state": {"method": "r²SCAN+rVV10", "program": "our DFT code", "energy_above_hull_meV_per_atom": 39, "magnetic_order": "none"}, "repeats": [{"of": "the study of a defect in HSE06", "report": ["Our DFT code repeated one HSE06 run for each charge that counts, on the structure that was picked from VASP's runs, with its own PAW files. Counting from the valence-band top, it has (+1/0) at 0.28 eV (0.26 eV). VASP's values are in brackets. The gap, the step from the supercell's k-point to the true valence-band top and the permittivity weren't repeated. Our DFT code's orbitals weren't examined, so VASP's runs decide which states count.", "VASP finds no acceptor level, and the states that our DFT code repeated give none."], "run_times": {"this_calculation": ["Our DFT code, HSE06 single point, 4 runs (56 atoms, 1 k-point): from 90 s to 3.3 min (spin-polarised, charged cell) on 16 vCPUs (AMD EPYC), summing to 9.7 min.", "pydefect, finite-size charge corrections, 2 runs: 2 s each on 4 vCPUs (AMD EPYC).", "Our DFT code, r²SCAN+rVV10 single point with band energies (7 atoms, 147 k-points, bands at 26 k-points): 9 s on 4 vCPUs (AMD EPYC).", "Together these used 2.6 vCPU-hours."]}}], "notes_on_the_results": {"notes": ["VASP then ran HSE06 on six of the defect's structures and on the perfect cell, with the atoms held. Those are the states that were stable in r²SCAN or might become so, with any other spin that lay lowest in PBEsol but that neither of the two could hold, and the hybrid hasn't tested any other charge. The valence-band top is the perfect cell's highest level, moved by r²SCAN's step from its k-point to the true top, and the gap of 2.3 eV is HSE06's by our DFT code. These values leave out spin–orbit coupling, which narrows the ground state's gap by 0.02 eV.", "As the Fermi level rises through the gap, the defect's charge goes from +1 to 0. (+1/0) lies 0.26 eV above the valence-band top and 2.07 eV below the conduction-band bottom. No negative state was found to be stable in the gap (though the crossing (0/−1) lies only 0.06 eV inside the conduction band).", "Counting from the valence-band top, the study from r²SCAN+rVV10's energies, in the same gap, has (+1/0) at 0.41 eV; (0/−1) at 2.02 eV.", "At a charge of +1, with three unpaired electrons and 80% of the atoms' spin on one Co, it has 4 S at 2.23 Å and 2 W at 2.71 Å, where Cu had 4 S at 2.30 Å and 2 W at 2.70 Å. At a charge of 0, with two unpaired electrons and 86% of the atoms' spin on one Co, it has 4 S at 2.24 to 2.28 Å and 2 W at 2.70 Å, where Cu had 4 S at 2.30 Å and 2 W at 2.70 Å.", "In HSE06 some of the charge is in a band at a charge of +4, +2 and −2, so those are left out."]}, "run_times": {"this_property": ["Our DFT code, r²SCAN single point, 2 runs (7 atoms): 7 s (75 k-points) and 10 s (245 k-points) on 4 vCPUs (AMD EPYC).", "Our DFT code, r²SCAN single point with band energies, 3 runs (7 atoms, 75 k-points): from 9 s (bands at 12 k-points) to 14 s (bands at 63 k-points) on 4 vCPUs (AMD EPYC), summing to 34 s.", "Our DFT code, HSE06 single point with band energies (7 atoms, 75 k-points, bands at 5 k-points): 45 s on 16 vCPUs (AMD EPYC).", "Our DFT code, r²SCAN single point with band energies (7 atoms, 147 k-points, bands at 4 k-points): 9 s on 4 vCPUs (AMD EPYC).", "Our DFT code, r²SCAN DFPT Γ-point phonons, permittivity and Born charges with their ground state (7 atoms, 5×5×5 k-mesh, further k-points of its own for the field's response): 22 s on 16 vCPUs (AMD EPYC).", "pydefect, finite-size charge corrections, 41 runs: 2 to 4 s each on 4 vCPUs (AMD EPYC), summing to 99 s.", "Its runs, timed or not, include those on the perfect crystal, and the semilocal search for the defect's structures."]}}